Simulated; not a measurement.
{"formula": "Cu2CdGeTe2S2", "space_group": "C2", "property": "refractive index and optical absorption", "method": {"name": "r²SCAN by independent particles, moved to HSE06's gap, without excitons, local fields, phonons or spin–orbit coupling", "program": "dft", "known_error": "In our tests on 54 crystals with direct gaps over 1.2 eV, it missed the refractive index measured below the gap by 3% on average, while Abbe numbers were about a quarter too high, and absorption near the edge was often only half the measured."}, "notes": ["The onsets share the error of HSE06's gap. In our tests on 80 compounds of Cu or Ag, HSE06 missed the measured gap by 0.35 eV on average, and was usually too narrow.", "The remaining notes are on the crystal's structure and ground state.", "The ground state's two gaps alone don't show whether spin–orbit coupling has inverted the bands.", "r²SCAN puts Cu's and Ag's filled d levels too high, so such a compound's gap is typically 0.6 to 1.1 eV too narrow, and can close."], "caution": "Some of these results are doubtful; see the notes after them.", "values": {"refractive_index_at_long_wavelengths": 3.11, "electronic_permittivity": 9.64, "refractive_index_at_589_nm": 3.68, "refractive_index_at_589_nm_by_polarisation": {"at 8° from c": 3.4, "along b": 3.59, "nearly perpendicular to the bc plane": 4.02}, "birefringence_at_long_wavelengths": 0.212, "birefringence_at_589_nm": 0.624, "abbe_number": null, "onset_of_direct_absorption_at_1_per_μm_eV": 1.13, "onset_above_band_gap_eV": 0.08, "onset_of_direct_absorption_at_10_per_μm_eV": 1.91, "direct_absorption_at_589_nm_per_μm": 19, "efficiency_of_an_ideal_solar_cell_0.5_μm_thick_by_direct_absorption_percent": 29.8}, "structure": {"cell": {"a": 12.505, "b": 5.831, "c": 5.839, "beta": 116.08}, "sites": [["Cu", "4c", 0.2502, 0, 0.3031], ["Cd", "2a", 0, 0.479, 0], ["Ge", "2b", 0, 0.0397, 0.5], ["Te", "4c", 0.142, 0.7794, 0.8721], ["S", "4c", 0.1306, 0.2427, 0.3984]], "relaxed_in": "r²SCAN", "starting_structure": "a calculated one from the Open Quantum Materials Database"}, "ground_state": {"method": "r²SCAN", "program": "dft", "energy_above_hull_meV_per_atom": 41, "magnetic_order": "none"}, "notes_on_the_results": {"notes": ["Every transition is moved up by 0.64 eV, which makes the least direct gap 1.05 eV, as in HSE06. That is also its band gap.", "The transition across r²SCAN's least direct gap, at Γ, is allowed: its Kane energy 2|p|²/m is 1.54 eV, as a mean over polarisations. Another strong transition lies only 0.08 eV higher, and isn't counted.", "Some polarisation reaches 1 per μm at 1.06 eV, and at 1.23 eV all of them do, a spread of 0.17 eV. The first polarisation lies at 51° from c and the last at 31° from a, 84° apart.", "Up to 8 eV, the mean ε₂, smoothed, has peaks of 7.9 at 2.3 eV and 10 at 4.6 eV.", "Light of 589 nm lies above the direct gap, so the index there is the real part of a complex one, which we haven't tested and which can change fast with the wavelength. The mean index doesn't rise from 656 nm to 486, where it is 3.61 and 2.88, so it has no Abbe number.", "Sunlight (AM1.5G) offers 45.8 mA/cm² above the band gap of 1.05 eV, of which a film 500 nm thick on a mirror, with no reflection at its front, absorbs 43.0. With only the radiative loss of a perfect absorber with that gap, a film's efficiency would be 29.8%. That is as uncertain as the absorption near the edge.", "The shift exceeds the gap that it corrects, so the strength of the absorption near the edge is uncertain. If p, d or f levels of Te form a band edge, spin–orbit coupling mixes them, which can shrink the spread between polarisations.", "Spin–orbit coupling, which is left out, narrows the least direct gap by 0.09 eV, and may move the onsets by as much."]}, "run_times": {"this_property": ["HSE06 single point with band energies (8 atoms, 75 k-points, bands at 1 k-point): 31 s on 16 vCPUs (AMD EPYC).", "r²SCAN single point with independent-particle optics, 2 runs (8 atoms, 180 k-points): 35 s (1 k-point for the optics, 11 empty bands) and 15 min (36 empty bands) on 4 vCPUs (AMD EPYC).", "Together these used 71 vCPU-minutes."]}}